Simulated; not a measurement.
{"formula": "ThRh2", "space_group": "P6_3/mmc", "property": "Seebeck coefficient against doping and temperature", "of": {"carriers": "electrons"}, "method": {"name": "Boltzmann equation at a constant relaxation time, on r²SCAN's bands with spin–orbit coupling", "program": "The DFT code and BoltzTraP2 26.3.1", "known_error": "In our tests on six undoped semimetals at 300 K, it had the wrong sign in four, and missed the measured coefficients by 9 to 177 μV/K. In later tests with the DFT code on ScAs and WSi₂, whose bands overlap by over 1 eV, it had the right signs, and missed their small coefficients by up to 7 μV/K. Our only test on a doped crystal whose bands overlap by over 0.1 eV in r²SCAN was Cu₃SbSe₄, which is really a semiconductor, and there it missed measured coefficients by up to 340 μV/K."}, "notes": ["BoltzTraP2 interpolated the bands from 587 k-points that symmetry leaves distinct, and misses further points near the edges by about 1 meV.", "Each mass is that of one parabolic band with as many electrons and the same conductivity or Seebeck coefficient. Those are of the electrons alone, and count the undoped crystal's own among them.", "The values without an axis are for grains of all orientations side by side.", "While one sign of carrier conducts, the coefficient depends on how the relaxation time changes with energy, and not on its length. The second set of values has scattering in proportion to the density of states, which in doped crystals missed measurements by more, nearly always falling short, and sometimes had the wrong sign. Among undoped semimetals it had the measured sign in CoSi, NbP, NbAs, TaAs and ScAs, but on r²SCAN's bands not in Fe₂VAl.", "Doping only moves the Fermi level in the static crystal's bands, which is crude at 10²¹ per cm³. Phonon drag and polarons are left out, and whether the crystal can be so doped or so heated isn't calculated."], "caution": "Some of these results are doubtful; see the notes after them.", "values": {"net_doping_per_cm3": [1e+18, 1e+19, 1e+20, 1e+21], "seebeck_coefficient_microvolt_per_K": {"300 K": [-5, -5, -6, -7], "600 K": [-5, -5, -6, -18], "900 K": [-6, -6, -8, -24]}, "seebeck_coefficient_with_scattering_by_density_of_states_microvolt_per_K": {"300 K": [38, 37, 35, 13], "600 K": [54, 54, 53, 40], "900 K": [43, 43, 45, 47]}, "seebeck_coefficient_by_axis_microvolt_per_K": {"a": {"300 K": [0, 0, -1, 0], "600 K": [0, 0, 0, -9], "900 K": [-6, -6, -7, -18]}, "c": {"300 K": [-21, -21, -22, -25], "600 K": [-20, -21, -24, -41], "900 K": [-6, -6, -10, -41]}}, "conductivity_over_relaxation_time_1e18_per_ohm_m_s": {"300 K": [78, 78, 78, 83], "600 K": [81, 81, 81, 85], "900 K": [86, 86, 86, 90]}, "conductivity_over_relaxation_time_by_axis_1e18_per_ohm_m_s": {"a": {"300 K": [90, 90, 90, 90], "600 K": [91, 91, 91, 92], "900 K": [94, 94, 94, 97]}, "c": {"300 K": [55, 55, 56, 70], "600 K": [60, 60, 61, 71], "900 K": [69, 69, 69, 77]}}, "undoped_seebeck_coefficient_microvolt_per_K": {"300 K": -5, "600 K": -5, "900 K": -6}, "undoped_seebeck_coefficient_with_scattering_by_density_of_states_microvolt_per_K": {"300 K": 38, "600 K": 54, "900 K": 43}, "undoped_seebeck_coefficient_by_axis_microvolt_per_K": {"a": {"300 K": 0, "600 K": 0, "900 K": -6}, "c": {"300 K": -21, "600 K": -20, "900 K": -6}}, "undoped_conductivity_over_relaxation_time_1e18_per_ohm_m_s": {"300 K": 78, "600 K": 81, "900 K": 86}, "undoped_conductivity_over_relaxation_time_by_axis_1e18_per_ohm_m_s": {"a": {"300 K": 90, "600 K": 91, "900 K": 94}, "c": {"300 K": 55, "600 K": 60, "900 K": 69}}, "undoped_carriers_of_each_sign_per_cm3": {"300 K": 5.7e+20, "600 K": 6.5e+20, "900 K": 8.3e+20}, "fermi_level_above_the_conduction_band_bottom_eV": {"300 K": [0.16, 0.16, 0.17, 0.23], "600 K": [0.15, 0.15, 0.16, 0.22], "900 K": [0.13, 0.14, 0.14, 0.21]}, "conductivity_mass_in_electron_masses": {"300 K": [0.6, 0.6, 0.61, 0.71], "600 K": [0.68, 0.69, 0.69, 0.77], "900 K": [0.79, 0.79, 0.79, 0.85]}, "seebeck_mass_in_electron_masses": {"300 K": [2.1, 2.1, 2.2, 2.1], "600 K": [2.1, 2.1, 2.1, 2.2], "900 K": [2.2, 2.2, 2.2, 2.3]}, "highest_power_factor_over_relaxation_time_1e10_W_per_m_K2_s": {"300 K": 0.41, "600 K": 2.7, "900 K": 5.2}, "doping_at_that_power_factor_per_cm3": {"300 K": 1e+21, "600 K": 1e+21, "900 K": 1e+21}, "seebeck_coefficient_at_that_power_factor_microvolt_per_K": {"300 K": -7, "600 K": -18, "900 K": -24}, "overlap_of_these_bands_eV": 0.36}, "structure": {"cell": {"a": 4.704, "c": 5.926}, "sites": [["Th", "2c", "1/3", "2/3", 0.25], ["Rh", "2a", 0, 0, 0], ["Rh", "2d", "1/3", "2/3", 0.75]], "relaxed_in": "r²SCAN", "starting_structure": "a measured one from the Crystallography Open Database"}, "ground_state": {"method": "r²SCAN", "program": "dft", "energy_above_hull_meV_per_atom": 16, "magnetic_order": "none"}, "notes_on_the_results": {"notes": ["The undoped crystal's own electrons and holes change the coefficient by 10 μV/K or more up to 10²¹ per cm³ at 300 K, up to 10²¹ at 600 K and up to 10²¹ at 900 K, and the second set's often at heavier doping and lower temperature too. Those values hang on the overlap, and on giving electrons and holes the same relaxation time. HSE06 gives these bands no gap.", "The bands have an overlap of 0.36 eV, against an overlap of 0.50 eV without spin–orbit coupling. A narrow gap or an overlap can change much with the method, and these results with it. r²SCAN puts empty f bands too low and filled ones too high, so these results would be unreliable if the narrow f bands of Th lay near a band edge, which this calculation doesn't tell.", "Within 0.3 eV of their bottom, the conduction bands have minima at Γ (one valley), at a point near k = (0.29, 0, 0) (6 valleys, 0.06 eV higher) and at Γ (one valley, 0.10 eV higher). Here k is in the reciprocal axes of the conventional cell. Valleys with a barrier of under 15 meV between them count as one.", "If the real crystal has a gap, even HSE06 may leave it too narrow or closed, since the structure was relaxed without one, which can move the bonds that set it.", "The undoped values hang on the overlap, and the coefficient above all on the assumption that electrons and holes have the same relaxation time. At 300, 600 and 900 K the two sets disagree even in its sign, so the bands alone don't settle it.", "The highest power factor is sought among the dopings of 10¹⁷ to 10²¹ per cm³ that give the coefficient the carriers' own sign, and leave the Fermi level within 0.5 eV of the overlap. At 300, 600 and 900 K it is still rising at one of those limits. At 300, 600 and 900 K its coefficient is under 100 μV/K in size, so the carriers' own conduction of heat would leave a poor thermoelectric."]}, "run_times": {"this_property": ["r²SCAN+SOC single point with band energies, 4 runs (6 atoms, 567 k-points): from 9 s (bands at 40 k-points) to 22 s (bands at 159 k-points) on 16 vCPUs (AMD EPYC), summing to 71 s.", "BoltzTraP2, band interpolation and Boltzmann transport (6 atoms, 11 bands, 587 irreducible k-points): 43 s on 4 vCPUs (Intel Xeon).", "BoltzTraP2, band interpolation and search for valleys (6 atoms, 11 bands, 587 irreducible k-points): 32 s on 4 vCPUs (Intel Xeon).", "Together these used 24 vCPU-minutes."]}}